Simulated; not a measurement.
{"formula": "FePd3", "space_group": "I4/mmm", "property": "relaxed structure and formation energy", "method": {"name": "r²SCAN", "program": "dft", "known_error": "On magnetic metals in our tests, it missed measured formation enthalpies by 0.08 eV per atom and volumes by 2% on average. Its competing phases and elements may have used one too. Put on one zero, their energies agreed within 0.13 meV per atom in nine of ten, but about one magnetic run in fifty ended in another state."}, "notes": ["A learned potential took the relaxation's first steps, and DFT finished it. No distortion of lower symmetry was looked for, except any that an order of spins or orbitals brings, so the crystal may be unstable against one.", "The hull is built from a list of measured and predicted phases of these elements, in the same method. Most of those were relaxed by a learned potential and then loosely by DFT, which in a few left the potential's cell as it was.", "In our tests the cohesive energies of 22 transition metals missed by 0.4 eV per atom on average, and a compound carries its elements' errors in proportion.", "The states at the Fermi level are averaged over about 0.1 eV.", "A label such as Pd1 counts that element's sites, in the structure's order.", "The formation energy is relative to ferromagnetic bcc Fe and fcc Pd (ferromagnetic in r²SCAN, unlike the real metal; the moments lower that metal by about 10 meV per Pd atom).", "r²SCAN puts the magnetic metals Cr, Fe and Co too low in energy beside many of their compounds, so one that has been made can seem unstable, most of all where that element is among its competing phases. In our tests, the formation energies of CoSb, Co₂P, Zr₂Co, HfCo₂, FeGe, FeSi and Cr₃Si lay about 0.1 to 0.2 eV per atom above measured ones, but those of Pt's alloys with Cr or Fe (CrPt₃, FePt, FePt₃ and Fe₃Pt) lay about as far below.", "r²SCAN can give a metal moments that are too large, or that the real one lacks, and can choose the wrong order."], "caution": "Some of these results are doubtful; see the notes after them.", "structure": {"cell": {"a": 3.882, "c": 7.638}, "sites": [["Fe", "2a", 0, 0, 0], ["Pd", "2b", 0, 0, 0.5], ["Pd", "4d", 0, 0.5, 0.25]], "relaxed_in": "r²SCAN", "before_relaxation": {"source": "a calculated one from the Alexandria database", "space_group": "I4/mmm", "cell": {"a": 3.901, "c": 7.739}, "sites": [["Fe", "2a", 0, 0, 0], ["Pd", "2b", 0, 0, 0.5], ["Pd", "4d", 0, 0.5, 0.25]]}}, "values": {"formation_energy_eV_per_atom": -0.152, "energy_above_hull_meV_per_atom": 6, "cohesive_energy_eV_per_atom": 4.39, "band_gap_eV": 0.0, "states_at_fermi_level_per_eV_per_atom": 0.46, "unenhanced_sommerfeld_coefficient_mJ_per_K2_per_mol_of_atoms": 1.09, "density_g_per_cm3": 10.82, "volume_Å3_per_atom": 14.39, "magnetic_order": "ferromagnetic", "kind_of_order_is_decided_in_this_method": true, "net_moment_μB_per_formula_unit": 4.18, "dimensions_of_bonding": 3, "is_polar": false, "nearest_neighbours_Å": {"Fe–Pd": 2.72, "Pd–Pd": 2.72}, "neighbours": {"Fe": "12 Pd (8 at 2.72 and 4 at 2.75 Å) [cuboctahedron]", "Pd1": "8 Pd at 2.72 Å and 4 Fe at 2.75 Å [cuboctahedron]", "Pd2": "4 Fe at 2.72 Å and 8 Pd (4 at 2.72 and 4 at 2.75 Å) [cuboctahedron]"}, "shortest_distances_of_other_pairs_Å": {"Fe–Fe": 3.88}, "lowest_mixture_of_other_formulas": [{"formula": "Fe2Pd7", "space_group": "Fmmm", "share_of_atoms": 0.75, "formation_energy_eV_per_atom": -0.157, "structure_is_by_analogy": true}, {"formula": "FePd2", "space_group": "I4/mmm", "share_of_atoms": 0.25, "formation_energy_eV_per_atom": -0.161, "structure_is_from": "Alexandria"}], "energy_above_that_mixture_meV_per_atom": 6}, "measured": ["Measured on FePd3 (Pm-3m): Sommerfeld coefficient 8.17 mJ/(K²·mol of atoms) (atomically ordered alloy).", "Measured on FePd3 (Pm-3m): band gap 0 eV (a metal, no gap).", "Measured on FePd3 (Pm-3m): formation enthalpy -63.99 kJ/mol (high-temperature direct synthesis calorimetry).", "Measured on FePd3 (Pm-3m): formation enthalpy -63.99 kJ/mol, or -0.1658 eV/atom (high-temperature direct synthesis calorimetry).", "Measured on FePd3 (Pm-3m): saturation moment per atom 1.09 μB (experimental moment per formula unit).", "Measured on FePd3 (Cu3Au type, Pm-3m): saturation moment per atom 1 μB (approximate value).", "Measured on FePd3 (Cu3Au type, Pm-3m): saturation moment per atom 1.09 μB (0 K, ordered state)."], "notes_on_the_results": {"notes": ["Another structure of this formula, one built by analogy with a form of MnPd₃, in space group I4/mmm too but with its atoms arranged differently, lies 6 meV per atom below the crystal. That structure has a formation energy of −0.158 eV per atom and 14.4 Å³ per atom, and is listed with 8 atoms in its primitive cell. On its own mesh of k-points, that structure's gap is zero in r²SCAN.", "Another structure of this formula, one from the Materials Project in space group Pm-3m, lies 4 meV per atom below the crystal, which counts as a tie, and has nearly the same volume.", "The relaxed crystal is itself among the listed phases, one built by analogy with a form of FeNi₃."]}, "run_times": {"relaxation_and_ground_state": ["The learned potential PET-OMat, first guess at the structure, which DFT may not use (4 atoms): 10 s on 4 vCPUs (AMD EPYC).", "r²SCAN single point, 10 runs: from 6 s (4 atoms, 600 k-points, light settings) to 29 s (16 atoms, 200 k-points, spin-polarised, light settings) on 4 vCPUs (AMD EPYC), summing to 2.3 min.", "r²SCAN single point (16 atoms, 256 k-points, spin-polarised, light settings): 19 s on 16 vCPUs (AMD EPYC).", "r²SCAN relaxation (4 atoms, 800 k-points, spin-polarised, 5 steps): 18 s on 4 vCPUs (AMD EPYC).", "r²SCAN relaxation, 3 runs (spin-polarised, 5 steps): from 10 s (8 atoms, 384 k-points) to 16 s (4 atoms, 3,456 k-points) on 16 vCPUs (AMD EPYC), summing to 41 s.", "r²SCAN single point (4 atoms, 600 k-points, spin-polarised, light settings): 12 s on 4 vCPUs (AMD EPYC).", "r²SCAN single point with band energies (4 atoms, 3,456 k-points, bands at 301 k-points, spin-polarised): 14 s on 16 vCPUs (AMD EPYC).", "Together these used 32 vCPU-minutes."]}}